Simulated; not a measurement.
{"film": "amorphous In–Zn oxide (In:Zn = 1:2)", "defect": "a proton", "series": "Protons in whole cells of amorphous In–Ga–Zn oxides, from film to film", "method": "Plane-wave PAW DFT in our DFT code, at the one k-point (¼, ¼, ¼) and at the film's own fixed lattice. r²SCAN found the structures, with the middle of a smooth cutoff at 330 eV in the searches and then at 540 eV. HSE06, DD-PBE0 and HISS are single points at those structures, at 510 eV. DD-PBE0 has 1/ε∞ = 0.249 of exact exchange, by the film's calculated ε∞, and HISS is a double range-separated hybrid. An even number of electrons was relaxed without spin, and then tested for a lower magnetic state in r²SCAN, but not in the hybrids. \"HSE06, relaxed\" has each structure converged again in HSE06. The search alone was at the k-point (½, ½, ½). A site is named by the metals about its O in the perfect film. The proton was relaxed from three starts on every O, and from more on the lower ones, with no anneal of the film. The hydride was relaxed in holes throughout the cell, and again about the lowest. A minimum or a hop wasn't kept if its atoms that move over 0.5 Å are 20 or more, and form a chain across the cell, and so join their own images. A glass can relax for good when it's disturbed. So at low or limiting minima the defect was undone and the film relaxed, and any gain of over 0.05 eV was added back there, and at each minimum that is nearer to that film than to the first. That test can miss a gain, so a low site may still owe some of its depth to one. It can also find a gain that a form hadn't taken, which puts that form too high. At −1, H was also searched throughout the cell as a hydroxyl beside two electrons that metals trap, mostly by drawing two metals together as the O between them made way. That search was at (¼, ¼, ¼), and passed over any form whose undoing left the glass itself lower. Each such form has its own correction for images. It had no hops, so how fast it arises is unknown. Hops between those minima were then tried in rounds, the likeliest to carry the flow first, by nudged elastic bands or from guessed saddles, and each saddle was converged and relaxed down both sides. It gets the lesser of their gains, and lies no lower than either. A converged elastic band also joins its own ends, at its top, and a low one that failed to was run longer, with twice the images. A band can step over a narrow saddle or a gain, or pass through a minimum or a hop that spans the cell, and so may join its ends too low. The search paired only minima whose O lie within 3.5 Å in the perfect film, and tried at most two hops between two O. But the film can shift two O together, so a last stage also allowed pairs whose O lie further apart, and any hop that was guessed to be low. It tried those that were likely to lower the way across, in up to six rounds. The long-range barrier is the top of the lowest way that was found from a site to its own periodic image, over the cell's lowest site, without the zero-point energy. The diffusivity D is that of one defect in equilibrium on the whole periodic network, as the mean of three axes. The search aims at the lowest way in any direction, so D is often that of one channel, which repeats from cell to cell. Rates are from harmonic transition-state theory with quantum modes and no thermal expansion, times Skodje and Truhlar's tunnelling factor for a parabolic barrier. A prefactor is one saddle's rate divided by exp(−barrier/kT), so it includes the zero-point energy, which the barrier leaves out. Every method's rate has r²SCAN's prefactor, in which any other mode within 15 cm⁻¹ of zero counts as 15. The modes are the whole cell's, at the search's settings. A site's share of the time includes its vibrations' free energy, and a rate from the lowest site counts only for that site's share. Only the sites and saddles that matter most were converged at 540 eV, and have their own hybrids and modes. The rest keep the search's energies, moved as those moved on average, though a hybrid can reorder them by a few tenths of an eV. A linear fit of ours, of the hybrids' energies to interatomic distances, then picked any further minima of charge +1 that a hybrid might put under the lowest, and up to three of those were converged too. One was passed over if it lay in another relaxed film, or if its own or a neighbour's undoing showed a gain in r²SCAN, or by that fit one of over half its depth in a hybrid. No value is the fit's. It also picked saddles to converge, where their assumed heights made a hybrid's way across seem too low or too high. A step's free energy is never taken as lower than that of either end. Where unconverged minima more than halved D in that way, the weightiest were converged too. A missed hop would make D too low, and a missed deeper site too high. A real film also has rarer and deeper sites than one cell, and other defects that trap, so fewer defects should move more slowly there. A formation energy has the Fermi level at the same method's conduction edge, with the atoms at rest, counts O from ½O₂ and H from ½H₂, and has Kumagai and Oba's correction for a charge's images, as the mean over the cell's converged structures at that charge. The level is the Fermi level at which the lowest forms that were found at the two charges tie, wherever they lie in the cell. It's counted from that edge, so one in the gap is negative. D at the edge is for the Fermi level at the conduction edge, if the proton freely becomes the cell's lowest hydride or, where that was searched, its lowest hydroxyl beside two trapped electrons, which are assumed not to move. It counts H's own three modes in each. A hydride can in fact hop, which may raise it by several decades where the (+1/−1) level is in the gap, while a lower form at −1 would lower it. In, Ga and Zn count as bonded to O within 2.65, 2.35 and 2.5 Å, and to H within 2.45, 2.2 and 2.25. A bond to O is broken or made if it passes that by 0.15 Å on both sides.", "film's_making": "The film is modelled by 7 cubic, periodic and stoichiometric cells of 156 atoms, with no surface and no hydrogen of their own. A learned potential cooled each from a melt, at 10 K/ps from 1,900 to 700 K, at no pressure. 1 more of this film's cells was dropped for beginning to crystallise. r²SCAN relaxed the cells to zero pressure, though a cube keeps a shear stress of about 1 GPa, and aged them: it put a vacancy (neutral, and +2) or a proton at each O, or a hydride beside each metal atom, relaxed, undid that and relaxed again, and kept any form that was over 0.04 eV lower with no O–O or metal–metal bond. A wider search can still find lower ones. A sputtered or ALD film isn't made so, and its structure may differ.", "known_errors": "In six cells of different compositions, r²SCAN's search went on with more starts at every O and about 70% more hops, but within its limits on which minima it pairs. That moved the barrier by at most 0.04 eV (3%), and D at 300 °C by at most 0.4 of a decade. An anneal by a learned potential, of 32 ps at up to 900 K, then led to a deeper site in two, by 0.12 and 0.18 eV (9 and 15% of the barrier, and about a decade in D), or in all six, by up to 0.5, if changes that span the cell count. In 14 cells the lowest site and the two weightiest saddles were converged again in a cell eight times as large, in r²SCAN at the lower cutoff and with no new search. The heights of 27 saddles moved by 0.12 eV (root mean square; 9% of the mean barrier), and by up to 0.3, while 1 didn't converge. None of those cells was of lowered density. Some of a site's depth in a hybrid may be a gain of the film's that r²SCAN lacks. The remaining tests were of single hops in such films. At the full cutoff and with opposite finite differences, 12 hops' r²SCAN prefactors moved by 0.08 of a decade (root mean square; 20%), but the harmonic approximation itself wasn't tested. At the same structures, 31 r²SCAN barriers differed in VASP by 0.05 eV (root mean square; 6%). Against the RPA at the same structures, 36 barriers of defects with H were on average 12% lower in r²SCAN, and 7 to 8% in HSE06 and DD-PBE0, while HISS's scattered by 12%. For 24 of bare vacancies, the root mean square difference was 5% in HSE06 and DD-PBE0, 10% in r²SCAN and 14% in HISS.", "lab_check": "For H⁺ in crystalline In₂O₃, HSE06's diffusivity at 450 °C was 6 times the measured one, within our bar of 30 times, but its activation energy was 44% (0.21 eV) too high, which misses our bar of 25%. In amorphous InGaZnO₄, HSE06's diffusivity (a geometric mean of eight cells) was off from four measured ones by a factor of 12 (from the logarithms' root mean square), within the bar of 30, being about 12 times too low at 100 °C and 19 times too high at 400. Its activation energy was 54% (0.44 eV) over the slope through those four, which misses the bar of 25%, and the other methods' were 46 to 68% over. The search was widened after the first comparison, in which HSE06 had a factor of 14 and 61%. The four are from one study, by way of a later paper's figure, of films rich in H whose ratio we took to be 1:1:1, and don't lie on one line: deuterium's slope up to 200 °C is 0.89 eV, and H's from 300 °C is 1.29. In crystalline ZnO, where we set no bar as measured slopes disagree, HSE06's diffusivity at 300 °C was about 85 times two measured ones, which traps may lower. Models of films' anneals and transistors' drift that were built on like calculations have missed their tests against measurements.", "cell": {"name": "cell 1", "atoms": "In24 Zn48 O84", "side_Å": 12.46, "film's_density_g/cm³": 6.17, "defects_per_cm³": "5e+20"}, "search": "384 relaxations and 360 tried hops gave 315 minima and 277 saddles that were kept. Of those, 3 sites and 10 tops were converged at 540 eV and kept, which in r²SCAN at 300 °C have 99% of the defect's time and 50% of the resistance. The main ones are given.", "lowest_sites": [{"site": "O 147 (In2Zn2)", "hydrogen": [{"nearest_O_Å": 1.026, "next_O_Å": 1.42, "between_those_O_Å": 2.45, "nearest_O's_metals": "Zn at 1.99 Å (4 O), Zn at 2.01 Å (4 O), In at 2.21 Å (6 O)", "Bader_charge_e": 0.62}], "film's_change": {"furthest_move": "O by 1.18 Å", "move_over_0.5_Å": "5 O and 1 In", "bonds_broken": "2 In–O and 3 Zn–O", "bonds_made": "2 In–O and 2 Zn–O"}, "over_the_lowest_eV": {"r²SCAN": 0.0, "HSE06": 0.01, "DD-PBE0": 0.01, "HISS": 0.1, "HSE06, relaxed": 0.0}, "share_of_the_defect's_time_in_r²SCAN": {"100 °C": "75%", "400 °C": "58%"}}, {"site": "O 141 (In2Zn)", "hydrogen": [{"nearest_O_Å": 0.98, "next_O_Å": 1.8, "between_those_O_Å": 2.72, "nearest_O's_metals": "In at 2.10 Å (5 O), In at 2.17 Å (6 O)", "Bader_charge_e": 0.61}], "film's_change": {"furthest_move": "O by 0.44 Å", "bonds_broken": "1 Zn–O"}, "over_the_lowest_eV": {"r²SCAN": 0.0, "HSE06": 0.0, "DD-PBE0": 0.0, "HISS": 0.0, "HSE06, relaxed": 0.0}, "share_of_the_defect's_time_in_r²SCAN": {"100 °C": "21%", "400 °C": "26%"}}], "lowest_way_across_in_r²SCAN": {"steps": 13, "sites": "O 112 (InZn3), O 133 (InZn3), O 111 (In2Zn2), O 102 (In2Zn), O 145 (In2Zn2), O 122 (In2Zn2), O 106 (InZn3), O 112 (InZn3)"}, "limiting_steps": [{"step": "the proton moves to another O", "top": "a saddle", "sites": ["In2Zn2", "InZn3"], "H_moves_Å": 1.26, "film's_change": {"furthest_move": "O by 0.39 Å", "bonds_broken": "1 In–O"}, "hydrogen": [{"nearest_O_Å": 1.217, "next_O_Å": 1.26, "between_those_O_Å": 2.46, "nearest_O's_metals": "Zn at 1.96 Å (4 O), Zn at 2.00 Å (4 O), Zn at 2.07 Å (4 O), In at 2.63 Å (6 O)", "Bader_charge_e": 0.59}], "atoms_within_3.5_Å_of_the_moving_H_xyz": "H 0.00 0.00 0.00; O -0.75 0.43 0.86; O 0.97 -0.30 -0.74; In 1.76 -0.17 1.35; Zn -1.91 1.13 -0.55; Zn 1.40 1.67 -1.04; O -0.43 1.48 -1.90; Zn -1.90 -1.04 1.76; Zn 1.26 -2.37 -0.79; O -2.45 -1.34 -0.08; In -0.24 -0.45 -2.77; O 1.48 -2.24 1.18; Zn -0.58 1.78 2.33; O 2.38 1.72 0.67; O -0.39 -2.45 -1.84; O 0.90 0.68 3.03", "imaginary_wavenumber_cm⁻¹": 1050, "over_the_lowest_site_eV": {"r²SCAN": 1.22, "HSE06": 1.23, "DD-PBE0": 1.24, "HISS": 1.37, "HSE06, relaxed": 1.23}, "prefactor_from_r²SCAN's_lowest_site_THz": {"100 °C": 230.0, "200 °C": 100.0, "300 °C": 64.0, "400 °C": 47.0}, "share_of_the_network's_resistance_in_r²SCAN": {"100 °C": "19%", "400 °C": "14%"}, "sets_the_barrier_in": ["HSE06, relaxed"]}, {"step": "the proton moves to another O", "top": "a saddle", "sites": ["In2Zn", "In3Zn"], "H_moves_Å": 2.5, "film's_change": {"furthest_move": "O by 0.59 Å", "move_over_0.5_Å": "1 O", "bonds_broken": "1 In–O"}, "hydrogen": [{"nearest_O_Å": 1.2, "next_O_Å": 1.26, "between_those_O_Å": 2.44, "nearest_O's_metals": "Zn at 2.04 Å (5 O), In at 2.24 Å (6 O), In at 2.55 Å (6 O), In at 2.58 Å (6 O)", "Bader_charge_e": 0.57}], "atoms_within_3.5_Å_of_the_moving_H_xyz": "H 0.00 0.00 0.00; O 1.08 -0.04 0.52; O -1.21 0.23 -0.26; In -0.14 1.66 1.33; Zn 1.72 -0.55 -1.34; In -1.34 -1.90 -0.12; O 0.26 -1.94 -1.58; O -0.57 0.13 2.80; Zn -2.02 0.84 -2.03; O 0.75 0.67 -2.81; O -0.07 3.09 -0.34; O -0.27 -2.77 1.40; In 0.80 -1.50 2.64; Zn -0.29 -0.99 -3.19", "imaginary_wavenumber_cm⁻¹": 1023, "over_the_lowest_site_eV": {"r²SCAN": 1.29, "HSE06": 1.23, "DD-PBE0": 1.24, "HISS": 1.31, "HSE06, relaxed": 1.23}, "prefactor_from_r²SCAN's_lowest_site_THz": {"100 °C": 490.0, "200 °C": 220.0, "300 °C": 140.0, "400 °C": 110.0}, "share_of_the_network's_resistance_in_r²SCAN": {"100 °C": "18%", "400 °C": "6%"}, "sets_the_barrier_in": ["HISS"]}, {"step": "the proton moves to another O", "top": "a saddle", "sites": ["InZn3", "InZn3"], "H_moves_Å": 1.58, "film's_change": {"furthest_move": "Zn by 0.67 Å", "move_over_0.5_Å": "1 Zn and 1 O", "bonds_broken": "2 Zn–O", "bonds_made": "1 Zn–O"}, "hydrogen": [{"nearest_O_Å": 1.186, "next_O_Å": 1.25, "between_those_O_Å": 2.41, "nearest_O's_metals": "Zn at 2.00 Å (4 O), In at 2.07 Å (6 O), Zn at 2.08 Å (4 O)", "Bader_charge_e": 0.6}], "atoms_within_3.5_Å_of_the_moving_H_xyz": "H 0.00 0.00 0.00; O -0.13 -1.05 -0.53; O 0.04 0.93 0.83; In -0.17 -1.59 1.47; Zn 0.03 -0.07 -2.26; Zn -2.01 0.98 0.93; Zn 2.05 1.09 0.79; O -2.13 -0.79 1.79; O 0.10 1.87 -2.33; Zn 1.21 -2.42 -1.33; Zn 0.08 2.07 2.50; O 1.72 -0.95 -2.61; O -2.91 1.32 -0.71; O 3.23 -0.42 0.31; O 1.38 -1.23 2.76; O -1.38 -1.14 -3.00", "imaginary_wavenumber_cm⁻¹": 755, "over_the_lowest_site_eV": {"r²SCAN": 1.19, "HSE06": 1.22, "DD-PBE0": 1.23, "HISS": 1.32, "HSE06, relaxed": 1.23}, "prefactor_from_r²SCAN's_lowest_site_THz": {"100 °C": 450.0, "200 °C": 250.0, "300 °C": 180.0, "400 °C": 140.0}, "share_of_the_network's_resistance_in_r²SCAN": {"100 °C": "9%", "400 °C": "5%"}, "sets_the_barrier_in": ["r²SCAN", "HSE06", "DD-PBE0"]}], "long-range_barrier_eV": {"r²SCAN": 1.19, "HSE06": 1.22, "DD-PBE0": 1.23, "HISS": 1.3, "HSE06, relaxed": 1.23}, "its_range_across_methods": {"eV": 0.12, "percent_of_their_mean": 10}, "that_barrier_plus_the_lowest_site's_formation_energy_eV": {"r²SCAN": -0.12, "HSE06": 0.1, "DD-PBE0": 0.4, "HISS": 0.5, "HSE06, relaxed": 0.13}, "level_(+1/−1)_between_the_lowest_forms,_with_H⁻_alone_at_−1,_from_the_conduction_edge_eV": {"r²SCAN": 1.22, "HSE06": 1.04, "DD-PBE0": 0.74, "HISS": 0.67, "HSE06, relaxed": 1.02}, "that_level_with_the_lower_of_H⁻_and_a_hydroxyl_beside_two_trapped_electrons_eV": {"r²SCAN": 1.1, "HSE06": 0.88, "DD-PBE0": 0.58, "HISS": 0.59, "HSE06, relaxed": 0.85}, "methods_agree_on_that_one's_sign": true, "note_on_it": "In r²SCAN it rests on a shallow trap, whose electrons the band may take in a larger cell.", "diffusivity": {"100 °C": {"log10_of_D_in_cm²/s": {"r²SCAN": -16.6, "HSE06": -16.4, "DD-PBE0": -16.4, "HISS": -17.3, "HSE06, relaxed": -16.5}, "range_in_decades": 0.9, "log10_of_D_at_the_edge": "the same", "proton's_over_deuteron's_in_r²SCAN": 2.0}, "200 °C": {"log10_of_D_in_cm²/s": {"r²SCAN": -13.4, "HSE06": -13.2, "DD-PBE0": -13.3, "HISS": -13.9, "HSE06, relaxed": -13.3}, "range_in_decades": 0.6, "log10_of_D_at_the_edge": "the same", "proton's_over_deuteron's_in_r²SCAN": 1.8}, "300 °C": {"log10_of_D_in_cm²/s": {"r²SCAN": -11.3, "HSE06": -11.2, "DD-PBE0": -11.2, "HISS": -11.7, "HSE06, relaxed": -11.2}, "range_in_decades": 0.5, "log10_of_D_at_the_edge": "the same", "proton's_over_deuteron's_in_r²SCAN": 1.6}, "400 °C": {"log10_of_D_in_cm²/s": {"r²SCAN": -9.8, "HSE06": -9.7, "DD-PBE0": -9.7, "HISS": -10.1, "HSE06, relaxed": -9.8}, "range_in_decades": 0.4, "log10_of_D_at_the_edge": "the same", "proton's_over_deuteron's_in_r²SCAN": 1.5}}, "Arrhenius_fit_of_D": {"activation_energy_eV": {"r²SCAN": 1.14, "HSE06": 1.11, "DD-PBE0": 1.11, "HISS": 1.19, "HSE06, relaxed": 1.12}, "log10_of_D0_in_cm²/s": {"r²SCAN": -1.2, "HSE06": -1.4, "DD-PBE0": -1.4, "HISS": -1.2, "HSE06, relaxed": -1.4}}, "notes": ["The defect was undone at 32 minima of charge +1, and the film gained under 0.05 eV at each.", "At 1 of the converged sites and tops the run in relaxed HSE06 failed or moved away, so the HSE06 single point stands in, plus the others' mean change on relaxing."], "run_times": ["rough r²SCAN relaxations of a search, in our DFT code (156 atoms): 22 s on 8 vCPUs (AMD EPYC).", "rough r²SCAN searches for saddles, from guesses or nudged elastic bands, with their descents, in our DFT code, 120 runs (157 atoms): 27 to 144 s each on one H200.", "rough r²SCAN relaxations of a search, in our DFT code, 37 runs (156 atoms): 7 to 16 s each on one H200.", "r²SCAN relaxation and single point, in our DFT code, 4 runs (157 atoms): 13 to 21 s each on one H200.", "single points in HSE06, DD-PBE0, HISS, with the search for lower states, in our DFT code, 13 runs (157 atoms): 34 to 65 s each on one H200.", "HSE06 relaxation and single point, in our DFT code, 4 runs (157 atoms): 21 to 30 s each on one H200.", "the whole cell's rough r²SCAN force constants, by finite differences, in our DFT code, 12 runs (157 atoms): 123 to 153 s each on one H200.", "r²SCAN saddle search and single point, in our DFT code, 9 runs (157 atoms): 14 to 21 s each on one H200.", "HSE06 saddle search and single point, in our DFT code, 9 runs (157 atoms): 25 to 38 s each on one H200.", "the molecule H₂ in each method, in our DFT code (2 atoms): 80 s on one H200."]}